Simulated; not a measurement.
{"formula": "RbNaSrCl4", "space_group": "P2_1/m", "property": "Bader charges", "method": {"name": "r²SCAN+rVV10, with Bader's analysis of the density", "program": "our DFT code", "known_error": "In our tests on over 100 crystals, our DFT code's and VASP's mean charges of an element differed by 0.01 e in the median, and by about 0.3 e at most, in perchlorates, where our DFT code's match a calculation with all the electrons."}, "notes": ["A Bader charge is not an oxidation state: in a salt it's usually smaller, and in an alloy it also counts how the atoms share the space.", "Our own script averages the atoms' charges, and gives any maximum of the density on a bond between two like atoms of a non-metal or metalloid to those atoms.", "The remaining notes are on the crystal's structure and ground state.", "The gap of a halide in r²SCAN+rVV10 is typically 25 to 35% too narrow, by our tests."], "structure": {"cell": {"a": 7.333, "b": 6.976, "c": 8.512, "beta": 101.67}, "sites": [["Rb", "2e", 0.1462, 0.25, 0.0742], ["Na", "2e", 0.38, 0.25, 0.7095], ["Sr", "2e", 0.8169, 0.25, 0.5428], ["Cl", "2e", 0.4211, 0.25, 0.412], ["Cl", "2e", 0.7238, 0.25, 0.8588], ["Cl", "4f", 0.1112, -0.0015, 0.7142]], "relaxed_in": "r²SCAN+rVV10", "starting_structure": "a calculated one from the Alexandria database"}, "values": {"mean_charges_e": {"Rb": 0.87, "Na": 0.87, "Sr": 1.63, "Cl": -0.84}, "mean_basin_volumes_Å3": {"Rb": 27.9, "Na": 9.9, "Sr": 19.3, "Cl": 36.0}}, "ground_state": {"method": "r²SCAN+rVV10", "program": "our DFT code", "energy_above_hull_meV_per_atom": 100, "magnetic_order": "none"}, "notes_on_the_results": {"notes": ["The basins leave out 6% of the cell, where the density is under 0.001 electrons per bohr³."]}, "run_times": {"this_property": ["Our DFT code, r²SCAN+rVV10 single point with Bader charges (14 atoms, 90 k-points): 9 s on 16 vCPUs (Intel Xeon)."]}}